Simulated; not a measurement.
{"material": "amorphous Ge₁₆Se₅₇S₂₇", "family": "infrared chalcogenide glasses", "design": {"base": "Se", "second": "S", "second_percent": 27, "third": "Ge", "third_percent": 16, "fourth": null, "fourth_percent": 0}, "nominal_atomic_percent": {"Ge": 16.0, "S": 27.0, "Se": 57.0}, "method": "One cell of this glass, which learned potentials quenched from the melt and DFT then relaxed. One cell's values scatter about the glass's. The melts were cooled under a load, which was chosen to bring six trial glasses near their measured densities. So fast a quench leaves more disorder than a real glass has, and the composition may really crystallise or unmix. VASP then calculated the cells in r²SCAN+rVV10 at one k-point, without spin. A cell counts as relaxed if no force is over 0.15 eV/Å. A learned potential proposes how the ions follow a strain or a field, and directions in which it slides are pinned. That can leave one cell's modulus a fifth too high. The moduli are Voigt's averages, an upper bound. Neighbours are counted within 0.4 Å of the sum of their covalent radii but not across four-membered rings, and their means are over the atoms. The mean bond length averages each kind of bond's median. The formation energy is from the elements' crystals and molecules, whose runs had their own cutoff and k-meshes, with no correction. The electrons' responses are plain r²SCAN's. The spectrum is of independent electrons on a finer mesh, with the empty bands raised by HSE06's shift. Tauc's line is fitted where α is 100,000 to 400,000 per cm. The index is at 1550 nm, from that spectrum alone. The index leaves out the defects' absorption, below the Tauc gap or under 0.25 eV in r²SCAN. A nearly gapless cell's index can be a fifth from the others'.", "check_against_measurements": {"summary": "Against measurements on chalcogenide films and glasses, this method's mean error, and its root-mean-square error in a change, were: density 3% low and 4% (32 cases, and 1 with no value); Young's modulus 14% low and 20% (32 cases); index 7% high and 11% (18 cases); dielectric constant κ 4% high and 24% (8 cases, and 2 with no value); Tauc gap 22% low and 29% (27 cases). Over amorphous materials of all sorts, they were 1% high and 2% for 50 bond lengths, and 1% high and 13% for 53 coordination numbers. Between like materials the Tauc gap did no better than predicting no change. There were too few cases to judge dielectric constant κ. No formation energy or thermal conductivity was compared.", "properties": {"density": {"bar": "met", "least_change_taken_as_resolved": "10%"}, "Young's modulus": {"bar": "missed, with an error in a change of 20%, against a bar of 13% and 44% for predicting no change", "least_change_taken_as_resolved": "22%"}, "refractive index": {"bar": "missed, with an error in a change of 11%, against a bar of 3.5% and 22% for predicting no change", "least_change_taken_as_resolved": "13%"}, "mean bond length": {"bar": "missed, with an error in a change of 2.7% among films, against a bar of 2% and 22% for predicting no change", "least_change_taken_as_resolved": "4%"}, "mean coordination number": {"bar": "missed, with an error in a change of 13% (15% among films), against a bar of 10% and 69% for predicting no change", "least_change_taken_as_resolved": "17%"}}, "failed": {"Tauc gap, between like materials": "an error in a change of 29%, against a bar of 9% and 24% for predicting no change"}}, "atoms_in_the_cell": {"Ge": 16, "S": 27, "Se": 57}, "density_g_per_cm3": 3.574, "youngs_modulus_gpa": 10.517, "mean_coordination": 2.32, "mean_bond_length_angstrom": 2.304, "formation_energy_ev_per_atom": -0.064, "static_dielectric_constant": 6.599, "refractive_index": 2.319, "tauc_gap_ev": 1.873, "bulk_modulus_gpa": 9.315, "shear_modulus_gpa": 4.008, "electronic_dielectric_constant": 5.356, "hse06_gap_between_levels_at_gamma_ev": 2.061, "failures": [], "structure_from_the_learned_potential": {"cubic_cell_side_angstrom": 14.27, "positions_angstrom": {"Ge": [[8.724, 3.053, 10.37], [11.421, 7.248, 2.85], [1.989, 2.316, 11.821], [0.815, 1.369, 6.677], [12.57, 0.454, 4.565], [7.247, 10.507, 8.703], [5.789, 1.667, 12.161], [3.36, 0.764, 0.231], [2.634, 5.703, 12.425], [4.203, 12.466, 1.225], [10.192, 0.353, 11.613], [6.722, 12.1, 5.458], [3.531, 5.403, 0.97], [13.798, 8.063, 6.839], [10.586, 9.201, 5.618], [9.408, 13.804, 3.982]], "S": [[7.912, 6.563, 14.004], [7.048, 3.48, 11.778], [1.616, 6.196, 0.099], [8.784, 4.946, 9.197], [1.271, 4.352, 11.277], [8.404, 14.109, 12.926], [11.621, 7.542, 6.717], [3.96, 2.142, 6.398], [1.615, 11.717, 9.058], [8.436, 11.098, 10.558], [0.742, 7.443, 5.053], [12.197, 7.206, 0.749], [8.195, 9.499, 11.813], [10.602, 11.184, 6.663], [8.533, 11.738, 4.155], [4.449, 4.79, 13.305], [1.762, 2.244, 14.038], [11.472, 13.262, 3.3], [3.85, 10.389, 1.987], [11.848, 13.427, 12.566], [10.033, 4.315, 7.68], [2.85, 0.424, 6.837], [7.234, 12.47, 7.594], [6.753, 13.933, 11.743], [8.671, 7.863, 1.096], [3.965, 1.872, 10.838], [3.255, 14.223, 2.288]], "Se": [[4.762, 4.671, 8.792], [6.54, 9.826, 13.257], [5.292, 10.251, 5.109], [0.509, 6.903, 8.672], [8.355, 8.328, 5.667], [3.393, 11.154, 6.197], [3.262, 12.937, 9.799], [0.05, 1.174, 3.182], [12.066, 4.867, 8.279], [0.887, 3.039, 8.329], [5.518, 5.667, 6.784], [9.986, 14.023, 9.347], [4.967, 6.874, 2.111], [8.287, 1.283, 2.753], [14.059, 5.011, 2.418], [10.057, 2.747, 2.197], [0.254, 11.22, 3.885], [9.648, 0.551, 6.117], [12.064, 10.83, 8.28], [2.995, 3.597, 2.452], [0.429, 0.672, 11.065], [0.092, 11.426, 10.673], [5.276, 6.284, 10.374], [0.369, 9.274, 11.596], [10.794, 2.658, 11.47], [13.422, 0.563, 13.115], [5.907, 14.158, 4.556], [5.49, 1.773, 0.219], [8.249, 8.441, 7.995], [6.555, 12.88, 1.131], [7.397, 10.71, 1.024], [5.063, 3.509, 3.604], [8.86, 3.098, 0.138], [0.795, 9.22, 0.854], [2.772, 7.93, 5.793], [3.201, 12.948, 13.375], [3.327, 7.459, 10.989], [5.043, 9.81, 9.229], [4.508, 11.306, 10.939], [9.53, 5.133, 13.476], [12.528, 5.542, 4.133], [0.604, 2.783, 4.8], [8.177, 1.227, 8.976], [12.492, 5.022, 0.673], [6.306, 4.919, 2.181], [13.448, 13.953, 6.655], [13.384, 7.714, 10.361], [3.062, 9.458, 0.181], [11.564, 9.523, 3.484], [11.053, 2.196, 5.185], [12.998, 2.895, 9.282], [3.671, 5.723, 5.424], [0.293, 11.378, 1.529], [2.115, 12.427, 4.709], [9.117, 6.642, 2.893], [13.968, 10.431, 6.98], [5.989, 1.343, 6.434]]}}, "structure_relaxed_by_dft": {"cubic_cell_side_angstrom": 14.476, "positions_angstrom": {"Ge": [[8.802, 3.134, 10.522], [11.495, 7.207, 2.999], [2.026, 2.37, 11.991], [0.84, 1.345, 6.764], [12.771, 0.427, 4.658], [7.334, 10.71, 8.824], [5.862, 1.713, 12.305], [3.4, 0.74, 0.196], [2.668, 5.782, 12.588], [4.197, 12.654, 1.273], [10.299, 0.47, 11.753], [6.895, 12.246, 5.524], [3.543, 5.532, 0.921], [13.975, 8.111, 6.976], [10.777, 9.275, 5.78], [9.595, 13.939, 4.046]], "S": [[8.07, 6.557, 14.326], [7.152, 3.53, 11.984], [1.641, 6.353, 0.052], [8.93, 5.02, 9.309], [1.334, 4.415, 11.419], [8.493, 14.409, 13.063], [11.768, 7.694, 7.022], [4.01, 2.121, 6.347], [1.701, 12.128, 9.129], [8.394, 11.322, 10.759], [0.457, 7.355, 5.091], [12.302, 7.196, 0.904], [8.195, 9.656, 11.936], [10.936, 11.337, 6.668], [8.681, 11.875, 4.191], [4.451, 4.809, 13.479], [1.8, 2.23, 14.208], [11.682, 13.415, 3.39], [3.814, 10.644, 2.182], [12.008, 13.745, 12.631], [10.18, 4.346, 7.821], [2.916, 0.466, 7.007], [7.442, 12.647, 7.658], [6.878, 14.206, 11.837], [8.744, 7.873, 1.249], [4.01, 1.913, 11.001], [3.341, 0.021, 2.298]], "Se": [[4.661, 4.873, 8.747], [6.488, 9.824, 13.348], [5.475, 10.372, 5.259], [0.563, 6.967, 8.78], [8.511, 8.481, 5.847], [3.577, 11.33, 6.322], [3.448, 13.172, 9.954], [0.059, 1.13, 3.271], [12.225, 4.908, 8.421], [0.882, 3.015, 8.442], [5.392, 6.252, 6.94], [9.989, 14.282, 9.512], [5.12, 6.983, 1.916], [8.448, 1.241, 2.875], [14.143, 4.96, 2.585], [10.16, 2.809, 2.367], [0.403, 11.303, 4.071], [9.852, 0.419, 6.21], [12.337, 10.974, 8.325], [3.021, 3.793, 2.475], [0.419, 0.793, 11.157], [0.266, 11.728, 10.77], [5.268, 6.188, 10.546], [0.784, 9.58, 11.576], [10.889, 2.77, 11.595], [13.607, 0.632, 13.218], [6.049, 14.279, 4.576], [5.537, 1.756, 0.158], [8.439, 8.68, 8.183], [6.571, 12.948, 1.047], [7.264, 10.714, 0.915], [5.12, 3.71, 3.606], [9.026, 3.118, 0.233], [0.806, 9.362, 0.971], [2.479, 8.226, 5.307], [3.175, 13.076, 13.624], [3.429, 7.534, 11.168], [5.134, 9.955, 9.303], [4.562, 11.424, 11.042], [9.698, 5.14, 13.787], [12.512, 5.423, 4.246], [0.669, 2.747, 4.868], [8.253, 1.361, 9.071], [12.682, 5.02, 0.775], [6.371, 4.961, 2.059], [13.69, 14.118, 6.751], [13.883, 7.988, 10.553], [3.17, 9.524, 0.436], [11.787, 9.474, 3.642], [11.208, 2.121, 5.331], [13.216, 2.959, 9.421], [3.799, 6.227, 5.281], [0.354, 11.492, 1.709], [2.257, 12.568, 4.852], [9.158, 6.676, 3.073], [14.313, 10.464, 7.171], [6.033, 1.335, 6.396]]}}, "run_times": ["melt and quench on a learned NEP in LAMMPS, and an anneal on PET-MAD-S 1.6, 6 runs (100 atoms): 920 to 1,473 s each on 4 vCPUs (AMD EPYC, Intel Xeon).", "r²SCAN+rVV10 relaxation in VASP, 6 runs (100 atoms): 378 to 858 s each on 16 vCPUs (AMD EPYC, Intel Xeon).", "r²SCAN response to a field in VASP, 4 runs (100 atoms): 1,060 to 3,981 s each on 16 vCPUs (AMD EPYC, Intel Xeon).", "r²SCAN+rVV10 force constants in VASP, 4 runs (100 atoms): 599 to 1,045 s each on 16 vCPUs (AMD EPYC, Intel Xeon).", "r²SCAN+rVV10 elastic constants in VASP, 6 runs (100 atoms): 863 to 1,765 s each on 16 vCPUs (AMD EPYC, Intel Xeon).", "HSE06 levels in VASP, 4 runs (100 atoms): 196 to 290 s each on 16 vCPUs (AMD EPYC).", "r²SCAN optical spectrum in VASP, 4 runs (100 atoms): 546 to 832 s each on 16 vCPUs (AMD EPYC, Intel Xeon)."]}